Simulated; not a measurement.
{"formula": "CuGaTe2", "space_group": "I-42d", "property": "relaxed structure and ground state", "method": {"name": "OFR2", "program": "VASP 6.6.1", "in_general": "The crystal is relaxed with density functional theory in VASP, a plane-wave PAW code, using OFR2, a meta-GGA functional that takes the density's Laplacian in place of the orbitals' kinetic energy, with spin. DFT starts from a learned potential's guess (PET-MAD or PET-OMat) where that lies near the starting structure, and from the starting structure too where the guess goes far. A few collinear magnetic orders are tried wherever a moment survives, and the relaxation keeps the starting symmetry unless such an order lowers it. All this is at 0 K, for perfectly ordered crystals, without zero-point energy, spin–orbit coupling, a Hubbard U or long-range dispersion forces. VASP gives the energies, forces and stresses, and our own optimiser moves the atoms and the cell, with the stress corrected for the finite cutoff. In our tests 14 of 17 magnets with up to four atoms gave a result, for 4 to 38 core-hours each, and most larger ones hadn't after three hours on 16 CPUs. Its stress missed its energy's slope by enough to move the volumes of elemental H, Mn and Fe by 4 to 5%, and its forces on Zr were noisy by up to 0.08 eV/Å. Two elements that it doesn't take here converged in it to energies that seem too low by over 0.1 eV per atom, and a compound could do the same.", "caveats": ["Spin–orbit coupling, which is left out, may narrow or close this gap. In our tests on 257 tellurides, pooled over methods from PBE and r²SCAN to hybrids and G₀W₀, it took 0.2 eV off the gap in the median, and up to 0.6.", "In our tests this functional took one or more elements, which it isn't run on, to energies that seem too low by over 0.1 eV per atom. A compound could do the same."]}, "structure": {"cell": {"a": 5.978, "c": 11.928}, "sites": [["Cu", "4a", 0, 0, 0], ["Ga", "4b", 0, 0, 0.5], ["Te", "8d", 0.2367, 0.25, 0.125]], "relaxed_in": "OFR2", "starting_structure": "a calculated one from the Materials Project", "before_relaxation": {"space_group": "I-42d", "cell": {"a": 6.025, "c": 12.025}, "sites": [["Cu", "4a", 0, 0, 0], ["Ga", "4b", 0, 0, 0.5], ["Te", "8d", 0.2386, 0.25, 0.125]]}}, "values": {"volume_Å3_per_atom": 26.64, "density_g_per_cm3": 6.05, "formation_energy_eV_per_atom": -0.297, "band_gap_eV": 0.57, "least_direct_gap_eV": 0.57, "magnetic_order": "none"}, "measured": ["Measured at an unlisted temperature: a = 5.994 Å and c = 11.910 Å (Hahn et al., Zeitschrift für anorganische und allgemeine Chemie 271, 153, 1953; COD 1542204). The relaxed volume is 0.4% smaller. Only the cell is compared, since that entry's coordinates are uncertain."], "notes_on_the_results": {"notes": ["Relaxed CuGaTe₂: space group I-42d, 8 atoms in the primitive cell, 26.64 Å³ per atom, 6.05 g/cm³", "Neighbours: Cu has 4 Te at 2.54 Å [CuTe₄ tetrahedron]. Ga has 4 Te at 2.63 Å [GaTe₄ tetrahedron]. Te has 2 Cu at 2.54 Å and 2 Ga at 2.63 Å.", "Formation energy: −0.297 eV per atom, from fcc Cu (space group Fm-3m), α-Ga (space group Cmce) and trigonal Te (space group P3_121).", "Magnetism: no moments survive from a start with parallel spins.", "Band gap (OFR2): 0.57 eV, direct, at Γ. Spin–orbit coupling, which is left out, may narrow or close this gap. In our tests on 257 tellurides, pooled over methods from PBE and r²SCAN to hybrids and G₀W₀, it took 0.2 eV off the gap in the median, and up to 0.6."]}, "run_times": {"this_calculation": ["VASP, OFR2 single point, 3 runs (8 atoms): from 1.9 min (3×3×3 k-mesh, spin-polarised, light settings) to 3.5 min (128 k-points) on 4 vCPUs (AMD EPYC), summing to 8.7 min.", "The learned potential PET-OMat, finite-difference Hessian to precondition DFT's relaxation (8 atoms): 15 s on 4 vCPUs (Intel Xeon).", "VASP, OFR2 relaxation (8 atoms, 75 k-points, 3 steps): 1.7 min on 16 vCPUs (Intel Xeon).", "VASP, OFR2 single point with band energies (8 atoms, 5×5×5 k-mesh, bands at 83 k-points): 1.7 min on 16 vCPUs (Intel Xeon).", "Together these used 90 vCPU-minutes."]}}